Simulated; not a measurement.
{"formula": "Mn2PdAu5", "space_group": "Pbam", "property": "relaxed structure and formation energy", "method": {"name": "r²SCAN", "program": "our DFT code", "known_error": "On magnetic metals in our tests, it missed measured formation enthalpies by 0.08 eV per atom and volumes by 2% on average. Its competing phases and elements may have used any of our builds. Put on one zero, their energies agreed within 0.13 meV per atom in nine of ten, but about one magnetic run in fifty ended in another state."}, "notes": ["A learned potential took the relaxation's first steps, and DFT finished it. No distortion of lower symmetry was looked for, except any that an order of spins or orbitals brings, so the crystal may be unstable against one.", "The values with spin–orbit coupling rest on a further run, with no atom moved and the spins started along c. All the others leave it out. In our tests on six compounds, our DFT code and VASP differed by 0.01 eV per atom on average in the coupling's effect on the formation energy.", "The hull is built from a list of measured and predicted phases of these elements, in the same method. Most of those were relaxed by a learned potential and then loosely by DFT, which in a few left the potential's cell as it was.", "In our tests the cohesive energies of 22 transition metals missed by 0.4 eV per atom on average, and a compound carries its elements' errors in proportion.", "The states at the Fermi level are averaged over about 0.1 eV.", "A label such as Au1 counts that element's sites, in the structure's order.", "The formation energy is relative to antiferromagnetic δ-Mn (lower in r²SCAN than its usual form), fcc Pd (ferromagnetic in r²SCAN, unlike the real metal; the moments lower that metal by about 10 meV per Pd atom) and fcc Au.", "Our list of phases has no other structure of this formula, so none was compared.", "A non-collinear magnetic order, of which none was calculated, may be lower.", "r²SCAN can give a metal moments that are too large, or that the real one lacks, and can choose the wrong order."], "structure": {"cell": {"a": 5.734, "b": 11.406, "c": 4.069}, "sites": [["Mn", "4g", 0.2447, 0.1217, 0], ["Pd", "2b", 0, 0, 0.5], ["Au", "2d", 0, 0.5, 0.5], ["Au", "4g", 0.245, 0.8765, 0], ["Au", "4h", 0.002, 0.2492, 0.5]], "relaxed_in": "r²SCAN", "before_relaxation": {"source": "a calculated one from the Alexandria database", "space_group": "Pbam", "cell": {"a": 5.851, "b": 11.574, "c": 4.033}, "sites": [["Mn", "4g", 0.2425, 0.121, 0], ["Pd", "2b", 0, 0, 0.5], ["Au", "2d", 0, 0.5, 0.5], ["Au", "4g", 0.2459, 0.8761, 0], ["Au", "4h", 0.0015, 0.2495, 0.5]]}}, "values": {"formation_energy_eV_per_atom": -0.266, "energy_above_hull_meV_per_atom": 25, "cohesive_energy_eV_per_atom": 3.72, "band_gap_eV": 0.0, "states_at_fermi_level_per_eV_per_atom": 0.42, "unenhanced_sommerfeld_coefficient_mJ_per_K2_per_mol_of_atoms": 0.98, "density_g_per_cm3": 14.99, "volume_Å3_per_atom": 16.63, "magnetic_order": "antiferromagnetic", "kind_of_order_is_decided_in_this_method": true, "net_moment_μB_per_formula_unit": 0.0, "formation_energy_with_spin_orbit_eV_per_atom": -0.279, "band_gap_with_spin_orbit_eV": 0.0, "states_at_fermi_level_with_spin_orbit_per_eV_per_atom": 0.42, "dimensions_of_bonding": 3, "is_polar": false, "nearest_neighbours_Å": {"Mn–Au": 2.8, "Mn–Pd": 2.83, "Pd–Au": 2.84, "Au–Au": 2.86}, "neighbours": {"Mn": "10 Au at 2.80 to 2.93 Å and 2 Pd at 2.83 Å [cuboctahedron]", "Pd": "4 Mn at 2.83 Å and 8 Au (2 at 2.84, 4 at 2.85 and 2 at 2.87 Å) [cuboctahedron]", "Au1": "6 Au (2 at 2.86 and 4 at 2.87 Å), 4 Mn at 2.87 Å and 2 Pd at 2.87 Å [cuboctahedron]", "Au2": "4 Mn at 2.80 to 2.93 Å, 2 Pd at 2.85 Å and 6 Au (2 at 2.86, 2 at 2.87 and 2 at 2.89 Å) [cuboctahedron]", "Au3": "1 Pd at 2.84 Å, 7 Au (3 at 2.86, 2 at 2.87 and 2 at 2.89 Å) and 4 Mn (2 at 2.86 and 2 at 2.91 Å) [cuboctahedron]"}, "shortest_distances_of_other_pairs_Å": {"Mn–Mn": 3.95}, "lowest_mixture_of_other_formulas": [{"formula": "MnPdAu2", "space_group": "I-4m2", "share_of_atoms": 0.5, "formation_energy_eV_per_atom": -0.345, "structure_is_from": "OQMD"}, {"formula": "MnAu4", "space_group": "I4/m", "share_of_atoms": 0.312, "formation_energy_eV_per_atom": -0.199, "structure_is_from": "the Materials Project"}, {"formula": "MnAu2", "space_group": "I4/mmm", "share_of_atoms": 0.188, "formation_energy_eV_per_atom": -0.299, "structure_is_from": "the Materials Project"}], "energy_above_that_mixture_meV_per_atom": 25}, "run_times": {"relaxation_and_ground_state": ["The learned potential PET-OMat, first guess at the structure, which DFT may not use (16 atoms): 6 s on 4 vCPUs (AMD EPYC).", "Our DFT code, r²SCAN single point (16 atoms, 32 k-points, spin-polarised): 34 s on 4 vCPUs (Intel Xeon).", "Our DFT code, r²SCAN single point, 21 runs (spin-polarised): from 14 s (16 atoms, 192 k-points, light settings) to 2.5 min (32 atoms, 192 k-points) on 16 vCPUs, summing to 15 min.", "Our DFT code, r²SCAN relaxation, 4 runs (spin-polarised): from 35 s (16 atoms, 140 k-points, 4 steps) to 3.4 min (32 atoms, 192 k-points, 5 steps) on 16 vCPUs (Intel Xeon), summing to 7.9 min.", "Our DFT code, r²SCAN single point with band energies (32 atoms, 192 k-points, bands at 162 k-points, spin-polarised): 2.4 min on 16 vCPUs (AMD EPYC).", "Our DFT code, r²SCAN single point with density of states (32 atoms, 48 k-points, 384-point k-mesh for the density of states, spin-polarised): 91 s on 16 vCPUs (Intel Xeon).", "Our DFT code, r²SCAN+SOC single point with density of states (32 atoms, 48 k-points, 384-point k-mesh for the density of states): 7.2 min on 16 vCPUs (Intel Xeon).", "Together these used 9.2 vCPU-hours."]}}